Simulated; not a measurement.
{"property": "how strain changes a hop's barrier", "host": "monoclinic HfO2", "formula": "HfO2", "defect": "an interstitial Fe", "symbol": "Fe_i", "method": "Plane-wave PAW DFT, in a supercell of 144 sites with one k-point away from Γ, Gaussian smearing of 0.01 eV and no symmetry, at 0 K and without vibrations, dispersion or spin–orbit coupling. The starts are the lowest form and the highest saddle of the lowest path for long-range travel that a search with elastic bands had found in r²SCAN, without strain and with an older build. r²SCAN relaxed the atoms to 0.005 eV/Å without strain, and to 0.01 at each strain of the series. The saddle, to twice those forces, came from a minimum-mode search that tested its curvature and order once but not its ends, and was mostly followed by relaxations across that mode and our own Newton steps along it. HSE06 and PBEsol each moved the atoms again, without strain. Each method has its own lattice and elastic constants, and its cutoff's middle is 570 eV in r²SCAN, 510 eV in HSE06 and 510 eV in PBEsol. Each relaxed cell was searched for lower electronic states, with an open shell's net spin held. A strained one starts from the unstrained structure and magnetic order, so another form may come lower under strain. Dipoles come from the stress less the perfect supercell's, averaged over the defect's own symmetry. Charged formation energies have Kumagai and Oba's correction, with r²SCAN's static permittivity and its slope in the strain. Their dipoles take the band edge's own slope, in place of the program's estimated offset. A barrier is a plain difference of energies.", "known_error": "This kind missed its check against measurements. The main methods missed five measured migration volumes, all small, by 93% of their mean size on average. Only one was in a host with a gap, germanium, where r²SCAN has the right sign but over twice the size. No saddle's anisotropy was checked. A migration volume can depend on the supercell's size, mostly in oxides and Ge. In r²SCAN a larger supercell changed 13 of 77 migration volumes by over 10% and 0.5 Å³, with a median of 19% among those. Ten of them were among the 32 in oxides, and two among the five in Ge.", "definitions": "Strain and stress are positive in tension. The conventional cell's a lies along x and its b in the plane of x and y, and tensors are listed as xx, yy, zz, yz, xz and xy. The elastic dipole is minus the formation energy's slope in the strain, with the atoms' chemical potentials fixed. The relaxation volume is that energy's slope in the pressure, where 1 Å³ is 6.24 meV/GPa. It's the crystal's change of volume at a fixed number of sites. An atom's listed neighbours are only its nearest, and may leave out bonds that are over about a tenth longer. A charged defect's values depend on where its electrons go, and have the Fermi level tied to the valence band's top unless they name the conduction band. Where a strain splits either edge, dipoles and slopes take its mean. The barrier is the saddle's energy over the lowest form's, which needn't lie beside it, and leaves out the defect's formation. The migration dipole is the saddle's less the mean over the lowest form's orientations, and a positive migration volume means that pressure raises the barrier. Under biaxial strain the crystal is a film on the named plane with a free face, and under uniaxial stress a bar along the named direction with free sides, both by linear elasticity.", "notes": ["By the search, a change of spin on the way could lower the barrier.", "Another path's top lay within 0.15 eV of this saddle, and could come lower under strain.", "This charge needn't be the stable one at a given Fermi level.", "All the methods share a supercell and k-point that needn't have the host's symmetry. Where an unpaired electron has nearly equal orbitals to choose from, that can pick one or turn the dipole.", "At a biaxial strain of +2% in r²SCAN, the saddle may have changed its form, as an atom moved 0.30 Å and its energy is 18 meV higher than the stresses account for.", "At some strains the program doubted the state or energy of the saddle (changed_orbitals)."], "host_crystal": {"space_group": "P2_1/c", "a_b_c_Å": {"r²SCAN": [5.113, 5.182, 5.295], "HSE06": [5.127, 5.174, 5.302], "PBEsol": [5.096, 5.177, 5.271]}, "β_in_r²SCAN_degrees": 99.5, "volume_per_atom_Å3": {"r²SCAN": 11.53, "HSE06": 11.56, "PBEsol": 11.43}, "bulk_modulus_GPa": {"r²SCAN": 195, "HSE06": 209, "PBEsol": 185}, "elastic_constants_in_r²SCAN_GPa": {"C11": 346, "C12": 180, "C13": 97, "C15": 48, "C22": 431, "C23": 173, "C25": -9, "C33": 280, "C35": 8, "C44": 96, "C46": -11, "C55": 100, "C66": 142}, "band_gap_eV": {"r²SCAN": 4.59, "HSE06": 5.72, "PBEsol": 3.97}, "gap_under_pressure_meV_per_GPa": {"r²SCAN": 5.4, "HSE06": 0.4, "PBEsol": 9.3}}, "lowest_form": {"charge": 3, "net_spin_μB": 3, "structure_in_r²SCAN": {"point_group_within_0.04_Å": "-1", "in_words": "One Fe lies between the sites, with 4 O at 1.81 to 1.85 Å and 2 Hf at 2.58 Å. The host's other largest moves are Hf by 0.32 Å and Hf by 0.32 Å. The largest moments, in μB, are 2.59 on Fe, 0.10 on O and 0.10 on O.", "nearest_atoms_Å": ["Fe 0.00 0.00 0.00", "O -0.06 -0.78 -1.63", "O 0.05 0.78 1.63", "O 0.46 1.61 -0.79", "O -0.46 -1.61 0.79", "Hf 1.95 0.24 -1.67", "Hf -1.95 -0.24 1.67"]}, "Bader_charges_and_volumes_in_r²SCAN": "Fe +1.49 e and 8.0 Å³; the perfect host's Hf +2.73 e and 9.8 Å³; the perfect host's O -1.36 e and 12.4 Å³", "elastic_dipole_eV": {"r²SCAN": [5.4, 15.9, 8.6, -0.2, -2.3, 4.6], "HSE06": [6.0, 15.9, 11.1, -0.5, -3.0, 5.0], "PBEsol": [3.5, 15.0, 6.5, -0.1, -1.4, 4.5]}, "relaxation_volume_Å3": {"r²SCAN": 6.8, "HSE06": 7.8, "PBEsol": 5.3}, "relaxation_volume_with_the_Fermi_level_at_the_conduction_band_Å3": {"r²SCAN": 9.4, "HSE06": 8.0, "PBEsol": 9.8}}, "saddle": {"charge": 3, "net_spin_μB": 3, "structure_in_r²SCAN": {"point_group_within_0.04_Å": "1", "in_words": "One Fe lies between the sites, with 5 O at 1.83 to 2.05 Å. One Hf lies between the sites, with 4 O at 1.92 to 2.16 Å and 2 O at 2.50 to 2.60 Å. A site of Hf, which in the perfect crystal has 7 neighbours at a mean 2.15 Å, is empty, with 6 O at 2.00 to 2.32 Å and 1 O at 2.47 Å from its middle. The host's other largest moves are O by 0.54 Å, O by 0.33 Å and O by 0.32 Å. The largest moments, in μB, are 2.54 on Fe and 0.16 on O.", "nearest_atoms_Å": ["Hf -1.25 -0.17 0.33", "Fe 1.73 0.10 0.12", "O 2.94 -0.99 -0.70", "O 0.69 1.13 1.25", "O -2.21 -1.26 -0.91", "O 1.30 1.19 -1.41", "O -1.65 1.74 0.29", "O 3.26 1.33 0.35", "O -1.23 0.71 -2.19", "O 0.38 -1.25 0.87", "O -2.35 -1.55 1.58", "O 0.81 -1.62 -1.72", "O -1.98 0.65 2.69"]}, "Bader_charges_and_volumes_in_r²SCAN": "Fe +1.51 e and 7.9 Å³; Hf +2.66 e and 10.8 Å³", "elastic_dipole_eV": {"r²SCAN": [10.2, 24.4, 24.5, 3.9, 4.0, -0.8], "HSE06": [10.6, 25.0, 27.0, 3.7, 3.9, -0.6], "PBEsol": [8.3, 23.7, 20.6, 4.1, 4.3, -1.3]}, "relaxation_volume_Å3": {"r²SCAN": 14.5, "HSE06": 15.0, "PBEsol": 12.4}, "relaxation_volume_with_the_Fermi_level_at_the_conduction_band_Å3": {"r²SCAN": 17.1, "HSE06": 15.2, "PBEsol": 16.9}}, "hop": {"largest_moves_between_its_ends": "Fe by (1.3, -0.2, 1.0) Å and Hf by (0.8, 0.2, -1.1) Å", "barrier_eV": {"r²SCAN": 3.42, "HSE06": 3.32, "PBEsol": 3.24}, "migration_dipole_eV": {"r²SCAN": [4.8, 8.4, 15.9, 3.9, 6.3, -0.8], "HSE06": [4.7, 9.2, 15.9, 3.7, 6.9, -0.6], "PBEsol": [4.7, 8.8, 14.1, 4.1, 5.8, -1.3]}, "migration_volume_Å3": {"r²SCAN": 7.7, "HSE06": 7.2, "PBEsol": 7.1}, "slopes_of_the_barrier": {"meV_per_%_of_biaxial_strain": {"(0 0 1)": {"r²SCAN": 39, "HSE06": 32, "PBEsol": 13}}, "meV_per_%_of_strain_under_uniaxial_stress": {"[1 0 0]": {"r²SCAN": 31, "HSE06": 42, "PBEsol": 30}}}, "classical_rates_with_an_assumed_prefactor_of_1e13_per_s": {"at_400_°C": {"log10_of_hops_per_s": {"r²SCAN": -12.6, "HSE06": -11.8, "PBEsol": -11.3}, "factor_at_1_GPa_of_pressure": {"r²SCAN": 0.44, "HSE06": 0.46, "PBEsol": 0.47}, "range_of_the_methods_in_decades": 1.3}, "at_1000_°C": {"log10_of_hops_per_s": {"r²SCAN": -0.5, "HSE06": -0.1, "PBEsol": 0.2}, "factor_at_1_GPa_of_pressure": {"r²SCAN": 0.65, "HSE06": 0.67, "PBEsol": 0.67}, "range_of_the_methods_in_decades": 0.7}}}, "agreement_of_the_methods": "Each of the defect's volumes and slopes has 3 methods. Of the 7 that aren't close to zero, they agree on every sign, and their range is a median 19% of the largest size.", "series_in_r²SCAN": {"hydrostatic_pressure": {"volume_change_%": [-1.5, 0.0, 1.5], "pressure_GPa": [2.81, 0.0, -3.03], "lowest_form": {"mean_distance_from_Fe_to_its_4_nearest_O_Å": [1.829, 1.829, 1.83]}, "saddle": {"mean_distance_from_Fe_to_its_5_nearest_O_Å": [1.919, 1.924, 1.928]}, "barrier_eV": [3.568, 3.42, 3.284]}, "biaxial_strain_on_(0 0 1)": {"strain_%": [-2.0, -1.0, 0.0, 1.0, 2.0], "stress_GPa": [-8.93, -4.41, 0.0, 4.25, 8.31], "volume_change_per_unit_strain": 1.05, "lowest_form": {"mean_distance_from_Fe_to_its_4_nearest_O_Å": [1.832, 1.831, 1.829, 1.828, 1.826]}, "saddle": {"mean_distance_from_Fe_to_its_5_nearest_O_Å": [1.923, 1.924, 1.924, 1.923, 1.923]}, "barrier_eV": [3.328, 3.377, 3.42, 3.453, 3.434]}, "uniaxial_stress_along_[1 0 0]": {"strain_%": [-1.0, 0.0, 1.0], "stress_GPa": [-2.36, 0.0, 2.48], "volume_change_per_unit_strain": 0.52, "lowest_form": {"mean_distance_from_Fe_to_its_4_nearest_O_Å": [1.833, 1.829, 1.826]}, "saddle": {"mean_distance_from_Fe_to_its_5_nearest_O_Å": [1.917, 1.924, 1.931]}, "barrier_eV": [3.394, 3.42, 3.456]}}, "run_times": ["r²SCAN relaxation and search for lower states of the perfect supercell, in the DFT code (144 atoms): 178 s on 16 vCPUs (AMD EPYC).", "r²SCAN relaxation and search for lower states, in the DFT code (145 atoms): 308 s on 16 vCPUs (Intel Xeon).", "r²SCAN relaxations and searches for lower states under strain of the perfect supercell, in the DFT code, 3 runs (144 atoms): 237 to 475 s each on 16 vCPUs (AMD EPYC).", "r²SCAN relaxations and searches for lower states under strain, in the DFT code (145 atoms): 2,454 s on 16 vCPUs (Intel Xeon 6975P-C).", "r²SCAN saddle search and search for lower states, in the DFT code (145 atoms): 2,434 s on 16 vCPUs (Intel Xeon 6975P-C).", "r²SCAN saddle searches and searches for lower states under strain, in the DFT code (145 atoms): 8,792 s on 16 vCPUs (AMD EPYC).", "HSE06 relaxation and search for lower states of the perfect supercell, in the DFT code (144 atoms): 42 s on one H200.", "HSE06 relaxation and search for lower states, in the DFT code (145 atoms): 2,731 s on 16 vCPUs (Intel Xeon 6975P-C).", "HSE06 saddle search and search for lower states, in the DFT code (145 atoms): 2,574 s on 16 vCPUs (AMD EPYC 9R45).", "PBEsol relaxation and search for lower states of the perfect supercell, in the DFT code (144 atoms): 105 s on 8 vCPUs (AMD EPYC).", "PBEsol relaxation and search for lower states, in the DFT code (145 atoms): 2,082 s on 8 vCPUs (Intel Xeon).", "PBEsol saddle search and search for lower states, in the DFT code (145 atoms): 1,328 s on 8 vCPUs (Intel Xeon)."]}